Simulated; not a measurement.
{"property": "how strain changes a hop's barrier", "host": "fcc Ir", "formula": "Ir", "defect": "Ga on a site of Ir paired with a vacancy of Ir", "symbol": "Ga_Ir–v_Ir", "method": "Plane-wave PAW DFT, in a supercell of 108 sites with 4×4×4 k-points, Methfessel–Paxton smearing of 0.2 eV and the defect's own symmetry, at 0 K and without vibrations, dispersion or spin–orbit coupling. The starts are the lowest form and the highest saddle of the lowest path for long-range travel that a search with elastic bands had found in r²SCAN, without strain and with an older build. That path keeps the vacancy within 3.9 Å of the guest. PBEsol relaxed the atoms to 0.005 eV/Å without strain, and to 0.01 at each strain of the series. The saddle, to twice those forces, came from a minimum-mode search on 2×2×2 k-points that tested its curvature and order once but not its ends, and was mostly followed by relaxations across that mode and our own Newton steps along it. r²SCAN and RPBE each moved the atoms again, without strain. Each method has its own lattice and elastic constants, and its cutoff's middle is 390 eV in PBEsol, 570 eV in r²SCAN and 390 eV in RPBE. Each relaxed cell was searched for lower electronic states of that symmetry. A strained one starts from the unstrained structure and magnetic order, so another form may come lower under strain. Dipoles come from the stress less the perfect supercell's, averaged over the defect's own symmetry.", "known_error": "This kind missed its check against measurements. The main methods missed five measured migration volumes, all small and four of them in metals, by 93% of their mean size on average, and one in its sign. PBEsol came within 15% on average of ten activation volumes of diffusion in Cu, Ag, Au and Al, but those are mostly the vacancy's formation. Five interstitials' anisotropies at rest in bcc metals came within 4% on average, though four were measured only as one range. No compound or saddle's anisotropy was checked. The k-mesh suits the barrier and the migration volume, in which its error mostly cancels, but is coarse for each state's own relaxation volume and dipole. ", "definitions": "Strain and stress are positive in tension. The conventional cell's a lies along x and its b in the plane of x and y, and tensors are listed as xx, yy, zz, yz, xz and xy. The elastic dipole is minus the formation energy's slope in the strain, with the atoms' chemical potentials fixed. The relaxation volume is that energy's slope in the pressure, where 1 Å³ is 6.24 meV/GPa. It's the crystal's change of volume at a fixed number of sites. An atom's listed neighbours are only its nearest, and may leave out bonds that are over about a tenth longer. So these volumes and the series leave out the new site that a vacancy's atom may take elsewhere, which its formation volume and enthalpy would include. The barrier is the saddle's energy over the lowest form's, which needn't lie beside it, and leaves out the defect's formation. The migration dipole is the saddle's less the mean over the lowest form's orientations, and a positive migration volume means that pressure raises the barrier. Under biaxial strain the crystal is a film on the named plane with a free face, and under uniaxial stress a bar along the named direction with free sides, both by linear elasticity. Slopes are for the printed orientation under each equivalent plane or direction. The series takes at each sign the one that lowers the energy most, as if the defect could turn, and does so for the form and the saddle separately, so it gives the easiest copy of this hop, which needn't be enough for long-range travel. The barrier's slopes hold only while a strain splits the lowest form's orientations by less than kT.", "notes": [], "host_crystal": {"space_group": "Fm-3m", "a_b_c_Å": {"PBEsol": [3.83, 3.83, 3.83], "r²SCAN": [3.845, 3.845, 3.845], "RPBE": [3.886, 3.886, 3.886]}, "volume_per_atom_Å3": {"PBEsol": 14.05, "r²SCAN": 14.21, "RPBE": 14.67}, "bulk_modulus_GPa": {"PBEsol": 387, "r²SCAN": 378, "RPBE": 332}, "elastic_constants_in_PBEsol_GPa": {"C11": 649, "C12": 257, "C44": 286}}, "lowest_form": {"structure_in_PBEsol": {"point_group_within_0.04_Å": "mm2", "in_words": "One Ga has 11 Ir at 2.62 to 2.89 Å, and lies 0.20 Å from a site of Ir, which in the perfect crystal has 12 neighbours at a mean 2.71 Å. A site of Ir, which in the perfect crystal has 12 neighbours at a mean 2.71 Å, is empty, with 1 Ga at 2.51 Å and 11 Ir at 2.66 to 2.70 Å from its middle.", "nearest_atoms_Å": ["Ga -0.89 -0.89 0.00", "Ir 0.90 -1.01 1.92", "Ir -1.01 0.90 1.92", "Ir 0.90 -1.01 -1.92", "Ir -1.01 0.90 -1.92", "Ir -1.00 2.77 0.00", "Ir 2.77 -1.00 0.00", "Ir 0.89 2.78 1.89", "Ir 2.78 2.78 0.00", "Ir 2.78 0.89 1.89", "Ir 0.89 2.78 -1.89", "Ir 2.78 0.89 -1.89", "Ir -2.92 0.89 0.00", "Ir 0.89 -2.92 0.00", "Ir -2.94 -1.03 1.91", "Ir -1.03 -2.94 1.91", "Ir -2.94 -1.03 -1.91", "Ir -1.03 -2.94 -1.91", "Ir -2.93 -2.93 0.00"]}, "Bader_charges_and_volumes_in_PBEsol": "Ga +0.83 e and 10.6 Å³", "elastic_dipole_eV": {"PBEsol": [-12.3, -12.3, -10.9, 0.0, 0.0, -0.4], "r²SCAN": [-12.3, -12.3, -11.1, 0.0, 0.0, -0.3], "RPBE": [-10.4, -10.4, -9.0, 0.0, 0.0, -0.4]}, "relaxation_volume_Å3": {"PBEsol": -4.9, "r²SCAN": -5.1, "RPBE": -4.8}}, "saddle": {"structure_in_PBEsol": {"point_group_within_0.04_Å": "m", "in_words": "One Ga has 8 Ir at 2.41 to 2.73 Å, and lies 0.23 Å from a site of Ir, which in the perfect crystal has 12 neighbours at a mean 2.71 Å. One Ir lies between the sites, with 1 Ga at 2.41 Å and 3 Ir at 2.46 to 2.56 Å. A site of Ir, which in the perfect crystal has 12 neighbours at a mean 2.71 Å, is empty, with 10 Ir at 2.61 to 2.82 Å and 1 Ga at 2.90 Å from its middle. A second has the same distances.", "nearest_atoms_Å": ["Ga -1.57 -0.74 -0.74", "Ir 0.45 0.19 0.19", "Ir -1.46 1.28 1.28", "Ir 2.59 -0.72 -0.72", "Ir -3.30 -2.62 -0.68", "Ir -3.30 -0.68 -2.62", "Ir 2.53 1.25 1.25", "Ir 0.57 -2.50 -0.63", "Ir 0.57 -0.63 -2.50", "Ir 0.56 3.08 1.19", "Ir 0.56 1.19 3.08", "Ir -3.28 1.26 -0.68", "Ir -3.28 -0.68 1.26", "Ir -1.35 -2.61 -2.61", "Ir 0.56 -2.57 3.13", "Ir 0.56 3.13 -2.57", "Ir -1.35 3.14 -0.69", "Ir -1.35 -0.69 3.14", "Ir 2.46 3.14 -0.69", "Ir -1.34 -2.58 1.26"]}, "Bader_charges_and_volumes_in_PBEsol": "Ga +0.80 e and 9.6 Å³; Ir -0.08 e and 17.6 Å³", "elastic_dipole_eV": {"PBEsol": [2.9, -11.1, -11.1, -2.0, -2.3, -2.3], "r²SCAN": [3.0, -10.7, -10.7, -2.6, -2.2, -2.2], "RPBE": [3.8, -9.0, -9.0, -2.1, -2.0, -2.0]}, "relaxation_volume_Å3": {"PBEsol": -2.7, "r²SCAN": -2.6, "RPBE": -2.3}}, "hop": {"largest_moves_between_its_ends": "Ir by (0.0, 1.9, -1.9) Å", "barrier_eV": {"PBEsol": 2.53, "r²SCAN": 2.41, "RPBE": 2.3}, "migration_dipole_eV": {"PBEsol": [14.8, 0.7, 0.7, -2.0, -2.3, -2.3], "r²SCAN": [15.0, 1.3, 1.3, -2.6, -2.2, -2.2], "RPBE": [13.8, 1.0, 1.0, -2.1, -2.0, -2.0]}, "migration_volume_Å3": {"PBEsol": 2.2, "r²SCAN": 2.5, "RPBE": 2.5}, "slopes_of_the_barrier": {"meV_per_%_of_biaxial_strain": {"(1 1 1)": {"PBEsol": -146, "r²SCAN": -157, "RPBE": -140}, "(1 -1 -1)": {"PBEsol": -54, "r²SCAN": -68, "RPBE": -60}, "(1 1 -1), (1 -1 1)": {"PBEsol": -60, "r²SCAN": -60, "RPBE": -57}}, "meV_per_%_of_strain_under_uniaxial_stress": {"[1 0 0]": {"PBEsol": -144, "r²SCAN": -143, "RPBE": -132}, "[0 1 0], [0 0 1]": {"PBEsol": 37, "r²SCAN": 33, "RPBE": 31}}}, "classical_rates_with_an_assumed_prefactor_of_1e13_per_s": {"at_400_°C": {"log10_of_hops_per_s": {"PBEsol": -5.9, "r²SCAN": -5.1, "RPBE": -4.2}, "factor_at_1_GPa_of_pressure": {"PBEsol": 0.79, "r²SCAN": 0.77, "RPBE": 0.76}, "range_of_the_methods_in_decades": 1.7}}}, "agreement_of_the_methods": "Each of the defect's volumes and slopes has 3 methods. Of the 8 that aren't close to zero, they agree on every sign, and their range is a median 11% of the largest size.", "series_in_PBEsol": {"hydrostatic_pressure": {"volume_change_%": [-1.5, 0.0, 1.5], "pressure_GPa": [6.04, 0.0, -5.57], "lowest_form": {"mean_distance_from_Ga_to_its_11_nearest_Ir_Å": [2.712, 2.73, 2.748], "mean_distance_from_an_empty_site_of_Ir_to_its_neighbours_Å": [2.651, 2.668, 2.685]}, "saddle": {"mean_distance_from_Ga_to_its_6_nearest_Ir_Å": [2.56, 2.574, 2.587], "mean_distance_from_an_empty_site_of_Ir_to_its_neighbours_less_any_that_has_left_its_site_Å": [2.709, 2.726, 2.743]}, "barrier_eV": [2.608, 2.527, 2.447]}, "biaxial_strain_on_(1 1 1)_unless_another_is_named": {"strain_%": [-2.0, -1.0, 0.0, 1.0, 2.0], "stress_GPa": [-19.63, -9.21, 0.0, 8.11, 15.22], "volume_change_per_unit_strain": 1.49, "lowest_form": {"plane": ["(1 -1 -1)", "(1 -1 -1)", null, "(1 1 1)", "(1 1 1)"], "mean_distance_from_Ga_to_its_11_nearest_Ir_Å": [2.698, 2.714, 2.73, 2.751, 2.775], "mean_distance_from_an_empty_site_of_Ir_to_its_neighbours_Å": [2.636, 2.652, 2.668, 2.685, 2.703]}, "saddle": {"plane": ["(1 -1 -1)", "(1 -1 -1)", null, "(1 1 1)", "(1 1 1)"], "mean_distance_from_Ga_to_its_6_nearest_Ir_Å": [2.535, 2.553, 2.574, 2.585, 2.595], "mean_distance_from_an_empty_site_of_Ir_to_its_neighbours_less_any_that_has_left_its_site_Å": [2.697, 2.711, 2.726, 2.741, 2.758]}, "barrier_eV": [2.597, 2.573, 2.527, 2.382, 2.23]}, "uniaxial_stress_along_[1 0 0]_unless_another_is_named": {"strain_%": [-1.0, 0.0, 1.0], "stress_GPa": [-5.1, 0.0, 4.96], "volume_change_per_unit_strain": 0.43, "lowest_form": {"direction": ["[1 0 0]", null, "[0 0 1]"], "mean_distance_from_Ga_to_its_11_nearest_Ir_Å": [2.727, 2.73, 2.74], "mean_distance_from_an_empty_site_of_Ir_to_its_neighbours_Å": [2.663, 2.668, 2.672]}, "saddle": {"direction": ["[0 1 0]", null, "[1 0 0]"], "mean_distance_from_Ga_to_its_6_nearest_Ir_Å": [2.575, 2.574, 2.589], "mean_distance_from_an_empty_site_of_Ir_to_its_neighbours_less_any_that_has_left_its_site_Å": [2.721, 2.726, 2.73]}, "barrier_eV": [2.488, 2.527, 2.394]}}, "run_times": ["PBEsol relaxation and search for lower states of the perfect supercell, in the DFT code (108 atoms): 64 s on 32 vCPUs (AMD EPYC).", "PBEsol relaxation and search for lower states, in the DFT code (107 atoms): 357 s on 32 vCPUs (AMD EPYC).", "PBEsol relaxations and searches for lower states under strain of the perfect supercell, in the DFT code, 6 runs (108 atoms): 132 to 537 s each on 32 vCPUs (AMD EPYC).", "PBEsol relaxations and searches for lower states under strain, in the DFT code, 3 runs (107 atoms): 789 to 1,479 s each on 32 vCPUs (AMD EPYC, Intel Xeon).", "PBEsol saddle search, in the DFT code (107 atoms): 770 s on 32 vCPUs (Intel Xeon).", "PBEsol saddle search and search for lower states, in the DFT code (107 atoms): 578 s on 32 vCPUs (AMD EPYC).", "PBEsol saddle searches and searches for lower states under strain, in the DFT code, 3 runs (107 atoms): 993 to 1,974 s each on 32 vCPUs (AMD EPYC, Intel Xeon).", "r²SCAN relaxation and search for lower states of the perfect supercell, in the DFT code (108 atoms): 136 s on 32 vCPUs (AMD EPYC).", "r²SCAN relaxation and search for lower states, in the DFT code (107 atoms): 1,286 s on 32 vCPUs (Intel Xeon).", "r²SCAN saddle search and search for lower states, in the DFT code (107 atoms): 1,761 s on 32 vCPUs (Intel Xeon).", "RPBE relaxation and search for lower states of the perfect supercell, in the DFT code (108 atoms): 66 s on 32 vCPUs (AMD EPYC).", "RPBE relaxation and search for lower states, in the DFT code (107 atoms): 383 s on 32 vCPUs (Intel Xeon).", "RPBE saddle search and search for lower states, in the DFT code (107 atoms): 931 s on 32 vCPUs (Intel Xeon)."]}